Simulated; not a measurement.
{"formula": "YZrAs", "space_group": "I4/mmm", "property": "surface energy and work function", "of": {"face": "(0 0 1)", "termination": "Y, with As at 0.75 Å beneath it as cut"}, "method": {"name": "r²SCAN on a slab", "program": "dft", "known_error": "In our r²SCAN tests, work functions were 0.2 eV too low on average and up to 0.7 (37 faces of 16 crystals), and five elements' mean surface energies within 21% of measurement; compounds' are untested."}, "notes": ["The surface stress is rough: in our test on one face of a metal, it went from 0.8 to 1.9 N/m with the mesh and the thickness.", "The cut breaks 24.0 Y–Y (3.69 Å) and 12.0 Y–As (3.05 Å) bonds per nm², for the two new faces together.", "The slab is bare and stoichiometric. A learned potential (PET-OMat) chose its cut and starting positions, from which r²SCAN relaxed it. A reconstruction may have been missed, and no other thickness was tried."], "caution": "Some of these results are doubtful; see the notes after them.", "values": {"surface_energy_J_per_m2": 1.0, "work_function_eV": 2.59, "tensile_surface_stress_averaged_over_directions_N_per_m": 0.4, "outer_atoms_move_out_from_slab_middle_A": {"Y": -0.11}}, "structure": {"cell": {"a": 4.081, "c": 15.982}, "sites": [["Y", "4e", 0, 0, 0.1782], ["Zr", "4c", 0, 0.5, 0], ["As", "4e", 0, 0, 0.3689]], "relaxed_in": "r²SCAN", "starting_structure": "a calculated one, made by putting other elements into a structure from the Materials Project or the Crystallography Open Database and relaxing it with the learned potential PET-OMat", "slab": {"atoms": 12, "thickness_A": 16.0, "surface_cell": {"a": 4.08, "b": 4.08, "gamma": 90.0}}}, "ground_state": {"method": "r²SCAN", "program": "dft", "energy_above_hull_meV_per_atom": 76, "magnetic_order": "ferromagnetic", "kind_of_order_is_decided_in_this_method": false}, "notes_on_the_results": {"notes": ["The slab loses the crystal's weak moments, of up to 0.12 μB, so its energy is counted from the crystal without them. A run can lose moments even where they would lower its energy, so a slab with moments may be lower.", "The remaining notes are on the crystal's structure and ground state.", "The magnetic order is undecided, since the lowest states are too close to rank with confidence. DFT often gives a metal weak moments that the real one lacks, so this one's may not be real."]}, "run_times": {"this_property": ["The learned potential PET-OMat, first guess at the structure, which DFT may not use (6 atoms): 7 s on 4 vCPUs (AMD EPYC).", "The learned potential PET-OMat, screening and relaxations of candidate slabs, 3 runs (at most 96 atoms): from 25 s (1 face) to 1.7 min (12 faces) on 16 vCPUs (Intel Xeon), summing to 3.1 min.", "r²SCAN relaxation in a fixed cell, 6 runs (spin-polarised, cell with vacuum): from 23 s (12 atoms, 81 k-points, 5 steps) to 19 min (24 atoms, 36 k-points, 8 steps) on 16 vCPUs, summing to 36 min.", "r²SCAN single point, 11 runs (spin-polarised): from 24 s (12 atoms, 196 k-points, cell with vacuum) to 17 min (36 atoms, 56 k-points, cell with vacuum) on 16 vCPUs, summing to 38 min.", "r²SCAN single point (6 atoms, 1,764 k-points): 71 s on 4 vCPUs (Intel Xeon).", "Together these used 21 vCPU-hours.", "These runs were for 5 cuts of its faces together."]}}